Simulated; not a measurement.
{"formula": "CaFePN", "space_group": "P4/nmm", "property": "phonon-limited electrical resistivity", "method": {"name": "An attempt at harmonic phonons and their coupling to the electrons by linear response in r²SCAN, without spin–orbit coupling, and then at the Boltzmann equation, whose result our own script scales to the converged plasma energy", "program": "dft", "known_error": "In our tests it gave 0.35 to 1.6 times the measured resistivities of 37 compounds, and typically 0.85 times."}, "notes": ["The DFT code relaxed the crystal again in r²SCAN, where its volume is 0.9% smaller, its cell's proportions change by 5% and its atoms move by up to 0.11 Å. Linear response gave its harmonic phonons and their coupling to the electrons, on a mesh that stands for a supercell 13 Å wide. The electrons' smearing of 0.4 eV, with which the phonons were calculated, can hide a weak charge-density wave. For the sums over the Fermi surface, the phonons and their coupling were interpolated onto a much denser mesh.", "The remaining notes are on the crystal's structure and ground state.", "In square sheets of Fe in tetrahedra, r²SCAN gives moments that are too large, and often a gap. Real crystals with such sheets are mostly metals, with smaller moments or, as in FeSe and LiFeAs, no magnetic order.", "r²SCAN can give a metal moments that are too large, or that the real one lacks, and can choose the wrong order."], "caution": "Some of these results are doubtful; see the notes after them.", "structure": {"origin_choice": 2, "cell": {"a": 3.599, "c": 8.303}, "sites": [["Ca", "2c", 0.25, 0.25, 0.3544], ["Fe", "2a", 0.75, 0.25, 0], ["P", "2c", 0.25, 0.25, 0.8393], ["N", "2c", 0.25, 0.25, 0.6414]], "relaxed_in": "r²SCAN", "starting_structure": "a guess, made by putting other elements into another crystal's structure, and relaxing or resizing it with learned potentials"}, "values": {"resistivity_300K_microohm_cm": null}, "ground_state": {"method": "r²SCAN", "program": "dft", "energy_above_hull_meV_per_atom": 0, "magnetic_order": "ferromagnetic", "kind_of_order_is_decided_in_this_method": false}, "notes_on_the_results": {"notes": ["No value is given. The ground state has moments, which a run in PBEsol didn't keep, and this calculation is of the crystal without them.", "The run's numbers follow all the same. They may be far off.", "By the Boltzmann equation, phonons give a perfect crystal 29.2 μΩ cm at 300 K, as the inverse of its mean conductivity. It is 25.4 in the plane of a and b, and 41.7 along c.", "Carriers, in r²SCAN: a plasma energy of 2.05 eV, 0.16 states per eV per atom at the Fermi level, and a root mean square speed of 0.37 × 10⁶ m/s. The plasma energy is a root mean square over directions. It is 2.13 in the plane of a and b, and 1.90 along c. The density of states is averaged over much less than 0.1 eV, and a mean over that range differs from it.", "Scattering: λ = 0.13, and λ_tr = 0.12 with each collision counted by how much it turns the current. Half of λ_tr comes from phonons under 33.9 meV. The lifetime, by Drude's formula, is 39.7 fs.", "In μΩ cm, the resistivity is 1207 λ_tr over the square of the plasma energy in eV, times 0.83 for how fully 300 K excites the phonons, and times 0.99 for the rest: the current favours the states that scatter least, and the bands change within kT of the Fermi level. With only the temperature and the phonons' excitation changed, as in Ziman's formula, it rises by 0.445% per K at 300 K, and falls to 1.88 μΩ cm at 77 K, where that formula errs high. Half of the resistivity at 77 K comes from phonons under 23.0 meV.", "The mean free path, weighted by the current, is 16.6 nm. A square wire 8 nm wide along a, the best of three directions at right angles, would have 73.2 μΩ cm, if its walls scatter every electron diffusely. Wires in other directions may differ: in our two tests on cubic metals, they gave up to 7% more in NiAl, and about twice as much in ReO₃.", "By Drude's formula, the resistivity is scaled from the plasma energy on the Fermi surface's mesh to the converged one. The mean free path isn't scaled, and its change with the mesh isn't given. With an eighth of the points on the mesh for the Fermi surface, the resistivity comes out within 1%, and the wire's differs by under 1%. The full mesh's density of states is within 3% of the converged one. The phonons' own mesh wasn't refined. At q = (0, 0, 0.5), q = (0.5, 0, 0.5) and q = (0.5, 0.5, 0.5) in the reciprocal axes of the cell that is given, where a distortion would double the primitive cell, the phonons are merely interpolated, so an instability there could be missed.", "The remaining notes are on the crystal's structure and ground state.", "The magnetic order is undecided, since the lowest states are too close to rank with confidence."]}, "run_times": {"this_property": ["r²SCAN single point, 2 runs (8 atoms): 8 s (100 k-points) and 18 s (784 k-points) on 4 vCPUs (Intel Xeon).", "r²SCAN relaxation (8 atoms, 384 k-points, 7 steps): 21 s on 4 vCPUs (Intel Xeon).", "r²SCAN DFPT electron–phonon coupling with its ground state, Boltzmann resistivity and Eliashberg equations (8 atoms, 432 k-points, 16-point q-mesh, 8,192-point fine k- and q-mesh): 15 min on 60 vCPUs (Intel Xeon).", "Together these used 15 vCPU-hours."]}}